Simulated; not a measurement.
{"formula": "Nb2Co3B2", "space_group": "C2/m", "property": "altermagnetism and spin splitting", "method": {"name": "r²SCAN", "program": "dft", "known_error": "Its classing of a given order agreed with a second analysis for all 137 antiferromagnets in our tests, so it is as sure as the calculated order and structure."}, "notes": ["The remaining notes are on the crystal's structure and ground state.", "r²SCAN puts the magnetic metals Cr, Fe and Co too low in energy beside many of their compounds, so one that has been made can seem unstable, most of all where that element is among its competing phases.", "r²SCAN can give a metal moments that are too large, or that the real one lacks, and can choose the wrong order."], "structure": {"cell": {"a": 8.649, "b": 3.119, "c": 6.219, "beta": 114.63}, "sites": [["Nb", "4i", 0.3591, 0, 0.2127], ["Co", "2a", 0, 0, 0], ["Co", "4i", 0.1286, 0, 0.4346], ["B", "4i", 0.3518, 0, 0.7912]], "relaxed_in": "r²SCAN", "starting_structure": "a calculated one from the Open Quantum Materials Database"}, "values": {"is_altermagnet": false, "largest_spin_moment_within_a_sphere_μB": 1.3}, "ground_state": {"method": "r²SCAN", "program": "dft", "energy_above_hull_meV_per_atom": 68, "magnetic_order": "antiferromagnetic"}, "notes_on_the_results": {"notes": ["In the calculated order, spins are parallel out to 2.47 Å, and opposed in all of the Co2–Co2 pairs at 2.67 Å and in none at 3.12 Å. An element's sites are numbered as they come in the structure. The real crystal's pattern can be another.", "It isn't an altermagnet, since a translation takes one spin's atoms to the other's, which makes the two spins' bands the same at every k-point. None of the orders that were searched is one."]}}